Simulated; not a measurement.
{"formula": "CeRu2B2", "space_group": "Fddd", "property": "a calculation that gave no result", "of": {"calculation": "magnetocrystalline anisotropy", "settings": {"functional": "r2SCAN", "self-consistent": false}}, "method": {"name": "magnetocrystalline anisotropy, for the crystal as relaxed in r²SCAN", "program": "dft"}, "notes": ["The remaining notes are on the crystal's structure and ground state.", "r²SCAN leaves the 4f electron of trivalent Ce at the Fermi level, which can make an insulator a metal. A partly filled 4f shell has several states in r²SCAN, and a calculation can end in one that is up to 0.1 eV per atom above the lowest.", "r²SCAN can give a metal moments that are too large, or that the real one lacks, and can choose the wrong order."], "structure": {"origin_choice": 2, "cell": {"a": 6.52, "b": 8.995, "c": 10.015}, "sites": [["Ce", "8a", 0.125, 0.125, 0.125], ["Ru", "16g", 0.125, 0.125, 0.4876], ["B", "16f", 0.125, 0.4432, 0.125]], "relaxed_in": "r²SCAN", "starting_structure": "a measured one from the Crystallography Open Database"}, "ground_state": {"method": "r²SCAN", "program": "dft", "energy_above_hull_meV_per_atom": 0, "magnetic_order": "antiferromagnetic"}, "notes_on_the_results": {"notes": ["The anisotropy is not settled, since the spins' response to spin–orbit coupling could not be solved.", "The remaining notes are on the crystal's structure and ground state.", "The crystal's relaxation began in space group F222 with 10 atoms in the primitive cell, and ended within 0.03 Å of the higher symmetry of space group Fddd."]}, "run_times": {"this_calculation": ["r²SCAN single point with force-theorem magnetic anisotropy, stopped by an error (20 atoms, 176 k-points, spin-polarised): 13 min on 16 vCPUs (AMD EPYC)."]}}